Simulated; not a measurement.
{"formula": "Mg3Co2Ga7", "space_group": "C2/c", "property": "Bader charges", "method": {"name": "r²SCAN, with Bader's analysis of the density", "program": "our DFT code", "known_error": "In our tests on over 100 crystals, our DFT code's and VASP's mean charges of an element differed by 0.01 e in the median, and by about 0.3 e at most, in perchlorates, where our DFT code's match a calculation with all the electrons."}, "notes": ["Sites are numbered by element in the order of the structure's list, and are given only where an element's atoms differ by 0.05 e or more.", "A Bader charge is not an oxidation state: in a salt it's usually smaller, and in an alloy it also counts how the atoms share the space.", "Our own script averages the atoms' charges, and gives any maximum of the density on a bond between two like atoms of a non-metal or metalloid to those atoms.", "Electrons between the atoms, as in an electride, count as an atom's unless the density has a maximum there."], "structure": {"cell": {"a": 8.99, "b": 9.373, "c": 9.265, "beta": 93.75}, "sites": [["Mg", "4e", 0, 0.1481, 0.25], ["Mg", "8f", 0.1928, 0.4455, 0.3043], ["Co", "8f", 0.242, 0.2741, 0.8554], ["Ga", "4e", 0, 0.7679, 0.25], ["Ga", "8f", 0.0655, 0.3709, 0.0178], ["Ga", "8f", 0.1236, 0.0679, 0.9729], ["Ga", "8f", 0.2222, 0.3334, 0.6018]], "relaxed_in": "r²SCAN", "starting_structure": "a calculated one from the Materials Project"}, "values": {"mean_charges_e": {"Mg": 1.57, "Co": -1.08, "Ga": -0.36}, "charges_of_unlike_sites_e": {"Ga1": 0.05, "Ga2": -0.41, "Ga3": -0.33, "Ga4": -0.56}, "mean_basin_volumes_Å3": {"Mg": 6.4, "Co": 17.5, "Ga": 20.1}}, "ground_state": {"method": "r²SCAN", "program": "our DFT code", "energy_above_hull_meV_per_atom": 0, "magnetic_order": "none"}, "run_times": {"this_property": ["Our DFT code, r²SCAN single point with Bader charges (24 atoms, 256 k-points): 60 s on 16 vCPUs (AMD EPYC)."]}}